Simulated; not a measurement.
{"formula": "Ni2Pt3Zn", "space_group": "P4/mmm", "property": "orbital make-up of the electronic states", "method": {"name": "r²SCAN, with Löwdin's projections of the states", "program": "our DFT code", "known_error": "In our tests on 61 crystals, our DFT code and VASP agreed within 0.05 eV on a centre and 1 point on a share nine times in ten, but another choice of orbitals often changes a share by 10 to 60% of itself, and typically moves a centre by 0.1 eV, or by 0.3 for an early metal's d and 0.7 for a metal's p."}, "notes": ["Our DFT code projects the states on free atoms' orbitals, made orthogonal by Löwdin's method, and our own script averages over energy, so counts and shares are approximate.", "A shell's centre is the mean energy of the middle 80% of its filled states, over all its element's atoms, and its marks are the means around their 10% and 90% points. Its count includes its share of the bonds, so a formally empty shell has one too.", "In our tests against measurement (in arXiv:1505.05245 and arXiv:2007.11150), r²SCAN put the d states of Zn and Cd 1.6 to 3.2 eV too high.", "Energies are from the Fermi level, and states are counted down to −12 eV, or −17 for Zn 3d. A shell may have gaps between its marks, so its centre is a mean and needn't be a level. Weight in a distant band can pull a mark far out, and the centre too.", "Densities of states are of both spins, and are converged to about 5%, except beside narrow peaks and in dips. Those at the Fermi level are averaged over about 0.1 eV, so beside a steep edge they take in its tail.", "The rest of the states lies in shells that aren't named, such as most elements' outer s, or in no orbital, as between the atoms. Most metals' empty p shells aren't projected on, so their neighbours' counts and shares take in part of that weight.", "These states are calculated without spin–orbit coupling, which would split Pt 5d.", "The remaining notes are on the crystal's structure and ground state.", "r²SCAN can give a metal moments that are too large, or that the real one lacks, and can choose the wrong order."], "caution": "The crystal's structure or ground state is in some doubt; see the notes after the results.", "structure": {"cell": {"a": 2.758, "c": 10.63}, "sites": [["Ni", "2g", 0, 0, 0.1636], ["Pt", "1c", 0.5, 0.5, 0], ["Pt", "2h", 0.5, 0.5, 0.328], ["Zn", "1b", 0, 0, 0.5]], "relaxed_in": "r²SCAN", "starting_structure": "a calculated one from the Alexandria database"}, "values": {"filled_shells": {"Ni 3d": {"electrons_per_atom": 8.7, "centre_eV": -2.03, "lower_mark_eV": -4.4, "upper_mark_eV": -0.5}, "Pt 5d": {"electrons_per_atom": 9.1, "centre_eV": -3.56, "lower_mark_eV": -5.9, "upper_mark_eV": -1.1}, "Zn 3d": {"electrons_per_atom": 10.0, "centre_eV": -7.42, "lower_mark_eV": -7.9, "upper_mark_eV": -6.2}}, "states_at_the_fermi_level_per_eV_per_atom": 0.75, "mean_states_per_eV_per_atom_in_ranges_from_the_fermi_level": {"−1.5 to 0 eV": 1.32, "−0.3 to 0 eV": 0.88, "0 to 0.3 eV": 0.71, "0 to 1.5 eV": 0.48}, "shares_at_the_fermi_level_percent": {"Ni 3d": 57, "Pt 5d": 30, "the rest": 13}, "states_at_the_fermi_level_per_eV_per_atom_of_its_element": {"Ni 3d": 1.28, "Pt 5d": 0.44, "Zn 3d": 0.012}}, "ground_state": {"method": "r²SCAN", "program": "our DFT code", "energy_above_hull_meV_per_atom": 19, "magnetic_order": "ferromagnetic", "kind_of_order_is_decided_in_this_method": false}, "notes_on_the_results": {"notes": ["Within 1.5 eV of the Fermi level the density of states, per eV and atom and averaged over about 0.1 eV, is highest (1.91) at −1.35 eV. Within 1.5 eV of the Fermi level it is lowest (0.21) at +1.45 eV.", "The remaining notes are on the crystal's structure and ground state.", "The magnetic order is undecided, since the lowest states are too close to rank with confidence."]}, "run_times": {"this_property": ["Our DFT code, r²SCAN single point with density of states (6 atoms, 676 k-points, 4,032-point k-mesh for the density of states, spin-polarised): 27 s on 16 vCPUs (AMD EPYC)."]}}